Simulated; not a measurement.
{"formula": "Nb3Mn", "space_group": "Fm-3m", "property": "magnetic ground state among collinear orders", "method": {"name": "r²SCAN", "program": "dft", "known_error": "On metals of V to Ni other than oxides and halides in our tests, it told rightly whether a magnet has a net moment or is an antiferromagnet in 82 of 96, made strong magnets' net moments 14% too large on average, and gave moments to 13 of 22 that have no magnetic order. Its competing phases and elements may have used any of our builds. Put on one zero, their energies agreed within 0.13 meV per atom in nine of ten, but about one magnetic run in fifty ended in another state."}, "notes": ["The moments are spins alone, and a site's is that within a sphere whose radius is about 0.4 of its atom's shortest bond.", "A label such as Nb1 counts that element's sites, in the structure's order.", "Plain r²SCAN's moments in the antiferromagnetic metals that we tested were about right where the measured ones are large, but 1 to 2 μB too high where those are about 2 μB or less. Plain r²SCAN also gives moments, small or large, to many metals that have no magnetic order."], "caution": "Some of these results are doubtful; see the notes after them.", "values": {"magnetic_order": "antiferromagnetic", "kind_of_order_is_decided_in_this_method": true, "net_moment_μB_per_formula_unit": 0.0, "site_moments_μB": {"Nb1": [0.1, -0.1], "Mn": [2.95, -2.95]}, "list_of_orders": [{"order": "the ground state's order (spins opposed in 2/3 of the Mn–Mn pairs at 4.55 Å and none at 6.43 Å)", "energy_meV_per_magnetic_atom": -79}, {"order": "spins opposed in 2/3 of the Mn–Mn pairs at 4.55 Å and 1/3 at 6.43 Å", "energy_meV_per_magnetic_atom": -34}, {"order": "parallel spins", "energy_meV_per_magnetic_atom": 0}, {"order": "spins opposed in half of the Mn–Mn pairs at 4.55 Å and all at 6.43 Å", "energy_meV_per_magnetic_atom": 6.6}]}, "structure": {"cell": {"a": 6.442}, "sites": [["Nb", "4a", 0, 0, 0], ["Nb", "8c", 0.25, 0.25, 0.25], ["Mn", "4b", 0.5, 0.5, 0.5]], "relaxed_in": "r²SCAN", "starting_structure": "a calculated one from the Alexandria database"}, "ground_state": {"method": "r²SCAN", "program": "dft", "energy_above_hull_meV_per_atom": 82}, "notes_on_the_results": {"notes": ["By their coarse meshes of k-points, the list's energies can be several meV off.", "Spins are opposed in 2/3 of the Mn–Mn pairs at 4.56 Å and in none at 6.44 Å. The spins form alternating (100) layers, 3.2 Å apart.", "This is the lowest state found from six collinear starts. The list's distances and energies, per Mn, are from rougher runs with fewer k-points, on the structure relaxed from parallel spins. With the two compared states relaxed and with the full k-points, this state lies 76 meV per Mn below parallel spins. The list leaves out the state without moments, which lies at +192.", "In its magnetic order, a distortion strains the crystal by up to 1.2%, which is averaged out in the structure that is given."]}}